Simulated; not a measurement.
{"material": "amorphous H₄₆Si₃₀N₁₄O₁₀ at 1.978 g/cm³", "nominal_atomic_percent": {"H": 46.0, "N": 14.0, "O": 10.0, "Si": 30.0}, "how_its_cells_were_made": "Learned potentials (NEPs) cooled 6 melts of about 150 atoms (starting temperature 2900 to 3500 K) at 6.4 to 31 K/ps, at the stated density. Of several coolings of each, the amorphous one of lowest energy was annealed by the learned potential PET-MAD. The amorphous ones were 6 from the NEP fitted to PBEsol. VASP, in r²SCAN+rVV10 without spin, then relaxed each glass's atoms at 0 K. Springs hindered gas molecules from forming while it was hot, and O from bonding to C or H. The density is an input. So fast a quench leaves far more dangling bonds than a real film has, and the composition may really crystallise or unmix.", "remarks": ["Some of these results are doubtful; see the notes after them."], "cell": "Number 5 of 6. One cell's values scatter about the glass's.", "atoms_in_the_cell": {"H": 69, "N": 21, "O": 15, "Si": 45}, "structure": {"method": "A learned potential's quench, last relaxed in r²SCAN+rVV10 by our DFT code.", "cubic_cell_side_angstrom": 11.617, "positions_angstrom": {"H": [[0.28, 7.18, 6.17], [8.47, 8.47, 9.25], [5.42, 6.27, 6.88], [5.09, 8.32, 7.69], [9.14, 11.43, 9.53], [1.81, 4.86, 3.89], [0.14, 2.18, 1.71], [1.14, 4.76, 6.2], [7.8, 5.28, 3.49], [4.6, 7.81, 5.16], [7.84, 2.27, 3.32], [1.86, 9.21, 2.86], [4.0, 5.45, 5.19], [5.25, 9.82, 1.56], [6.56, 3.27, 0.15], [8.49, 0.23, 4.57], [1.74, 3.86, 1.66], [9.09, 6.59, 1.85], [7.01, 8.01, 7.4], [3.91, 2.03, 8.59], [6.01, 10.84, 10.39], [1.29, 6.66, 2.48], [0.38, 3.88, 8.34], [1.37, 2.44, 6.88], [4.55, 8.18, 0.18], [3.6, 2.02, 3.18], [3.88, 0.5, 1.28], [7.52, 4.74, 1.61], [10.16, 7.87, 4.31], [8.74, 9.66, 4.91], [0.08, 11.45, 9.54], [7.81, 1.1, 11.28], [0.01, 9.56, 7.89], [10.37, 7.76, 9.8], [4.4, 10.14, 3.78], [1.53, 11.4, 5.53], [2.7, 0.81, 7.29], [2.13, 10.74, 8.38], [5.62, 5.93, 4.25], [7.87, 10.44, 11.6], [7.54, 2.28, 5.97], [9.62, 10.8, 7.36], [8.88, 2.51, 1.3], [11.35, 3.7, 4.87], [1.5, 10.22, 10.55], [11.08, 5.67, 3.42], [5.36, 7.52, 2.53], [3.14, 10.1, 0.71], [10.53, 0.86, 5.69], [7.38, 10.18, 8.1], [1.31, 1.79, 4.24], [3.18, 10.1, 6.53], [8.16, 1.42, 8.18], [5.85, 2.29, 1.91], [6.24, 1.73, 9.87], [7.17, 0.56, 6.8], [3.35, 8.23, 2.13], [9.13, 9.57, 1.79], [2.73, 0.01, 3.43], [9.37, 4.0, 3.57], [8.38, 0.27, 1.86], [0.07, 8.11, 3.81], [1.56, 8.48, 8.79], [3.51, 6.45, 3.23], [9.88, 1.98, 3.69], [1.78, 8.94, 5.46], [3.9, 4.38, 3.11], [1.45, 1.87, 9.22], [11.0, 9.88, 5.6]], "N": [[4.02, 6.53, 9.32], [10.34, 0.69, 0.07], [7.18, 8.13, 0.8], [5.64, 3.01, 4.41], [5.14, 4.05, 9.76], [8.07, 6.03, 11.02], [6.27, 10.09, 5.65], [3.05, 4.35, 7.85], [9.71, 5.66, 5.62], [7.68, 7.42, 5.04], [8.0, 3.59, 9.58], [8.4, 5.98, 8.16], [0.3, 6.15, 0.15], [0.58, 3.57, 10.96], [9.56, 8.19, 6.9], [10.45, 2.0, 9.22], [2.91, 5.13, 11.29], [5.02, 11.28, 8.01], [3.9, 9.38, 9.68], [2.8, 6.96, 6.88], [1.96, 7.92, 11.5]], "O": [[1.43, 6.19, 9.25], [6.94, 9.33, 3.23], [9.88, 4.47, 0.75], [7.26, 4.75, 5.88], [6.11, 0.4, 3.55], [3.68, 0.31, 10.38], [5.53, 3.28, 7.19], [5.48, 6.04, 11.61], [6.23, 7.85, 9.87], [1.48, 0.49, 0.37], [3.1, 2.5, 11.61], [4.43, 0.4, 5.52], [10.26, 4.99, 9.85], [9.26, 3.52, 7.25], [3.07, 3.28, 5.33]], "Si": [[4.38, 3.4, 8.37], [10.42, 0.39, 9.98], [4.79, 8.03, 9.1], [8.65, 5.19, 9.68], [1.47, 0.32, 4.14], [8.75, 4.98, 6.83], [4.28, 6.64, 6.02], [9.4, 7.35, 5.42], [5.29, 11.02, 4.54], [3.69, 11.44, 6.89], [3.27, 8.64, 0.72], [2.08, 3.68, 6.56], [6.42, 3.21, 5.88], [2.74, 6.01, 8.29], [2.07, 3.73, 0.23], [3.05, 0.89, 0.14], [3.97, 3.2, 3.98], [7.38, 9.12, 4.77], [4.43, 5.38, 10.56], [0.41, 8.93, 2.64], [6.71, 7.05, 11.21], [0.24, 7.9, 0.49], [10.49, 9.65, 6.98], [8.31, 7.73, 8.01], [7.05, 5.92, 4.56], [0.34, 2.84, 9.39], [10.43, 8.97, 10.7], [2.1, 6.29, 3.65], [8.62, 5.49, 0.98], [1.76, 6.35, 10.87], [11.3, 11.08, 2.98], [1.64, 7.48, 5.67], [0.07, 0.81, 1.14], [10.42, 4.71, 4.33], [4.73, 10.89, 9.66], [6.51, 10.93, 7.18], [8.58, 9.21, 0.45], [6.51, 3.12, 10.3], [6.41, 1.97, 3.24], [9.88, 0.66, 4.35], [8.98, 2.56, 8.58], [6.09, 8.68, 2.0], [11.05, 4.8, 11.27], [2.19, 9.65, 9.4], [8.81, 1.15, 0.75]]}}, "density": {"method": "It's an input.", "g_per_cm3": 1.98}, "pressure": {"method": "The static pressure at that density, in r²SCAN+rVV10 by our DFT code.", "known_error": "It was within 1.5 GPa of VASP's in 19 films. It depends on the quench, and isn't a prediction of a deposited film's stress.", "gpa": 3.5}, "thermal_conductivity": {"method": "Calculated by the harmonic theory of Allen and Feldman, in r²SCAN+rVV10 without spin, by our plane-wave PAW DFT code. That relaxed the cell's atoms again at its volume, to 0.003 eV/Å, and found its force constants by perturbation theory, at 500 eV and the k-point (¼, ¼, ¼). They were interpolated to 4×4×4 wavevectors, with the long-ranged forces of the Born charges. A mode's diffusivity sums its couplings to the others by the heat flux, and we gave that sum's delta function a Gaussian's standard deviation of 1.6 meV, which is four spacings of the lower half of the modes. The modes have Bose–Einstein statistics, and the structure is frozen at every temperature. Anharmonicity, the long free paths of sound waves, any electrons' heat and a film's interfaces are left out.", "known_error": "It failed its check, and can read far too low. For 17 films of silicon nitride, silicon and carbon at room temperature, it gave a median 0.7 of the measured value, and 0.4 to 1.0 for eight in ten. It told them apart no better than one constant does. Hydrogenated silicon came out at a third of the measured value, and a bulk diamond-like carbon at under a tenth. Three carbon films read 0.8 to 1.5 at room temperature, and 0.4 to 0.9 at 100 K.", "at_300_k_w_per_m_k": 0.536, "along_x_y_and_z_at_300_k_w_per_m_k": [0.595, 0.562, 0.45], "by_temperature_w_per_m_k": {"100 K": 0.287, "150 K": 0.376, "200 K": 0.44, "250 K": 0.492, "300 K": 0.536, "400 K": 0.601, "500 K": 0.645, "600 K": 0.675}}, "dielectric_response": {"method": "Perturbation theory in r²SCAN+rVV10 by our DFT code, on a shifted 2×2×2 mesh, with the ions' part from the harmonic modes at Γ. One soft mode can dominate that part in a cell.", "known_error": "These weren't checked against measurements, and defect levels in a quenched cell's gap can inflate them. In 16 cells the electronic constant was a median 7% above that of a method in VASP, and the static one 11%.", "electronic_dielectric_constant": 3.47, "static_dielectric_constant": 5.71, "mean_born_charges_e": {"H": -0.41, "N": -2.33, "O": -1.93, "Si": 2.37}}, "notes_on_the_results": {"remarks": ["The cells together hold free molecules, which a real film might lose: 1 H6Si2."]}, "run_times": ["r²SCAN+rVV10 relaxation, perturbation theory with a field and Allen–Feldman sums in our DFT code (150 atoms): 1,794 s on 16 vCPUs (AMD EPYC)."]}